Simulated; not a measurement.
{"formula": "In2SnSe4", "space_group": "C2/m", "property": "plasma frequency and Fermi velocity", "method": {"name": "r²SCAN+rVV10", "program": "The DFT code and BoltzTraP2 26.3.1", "known_error": "In our tests on 28 metals, its plasma frequencies missed the measured ones by 13% in the median and were mostly too high, most of all in the magnets Fe and FeSn, at 1.7 and 2.6 times the measured."}, "notes": ["BoltzTraP2 interpolated the bands from 783 irreducible k-points. The sums over the Fermi surface are at 300 K, without spin–orbit coupling. The plasma frequency is Drude's, unscreened. All electrons are taken to have one mean free path λ, which isn't calculated. Correlations that make electrons heavier are left out."], "caution": "Some of these results are doubtful; see the notes after them.", "structure": {"cell": {"a": 14.916, "b": 4.05, "c": 6.808, "beta": 113.47}, "sites": [["In", "4i", 0.2659, 0, 0.2827], ["Sn", "2a", 0, 0, 0], ["Se", "4i", 0.1302, 0, 0.4623], ["Se", "4i", 0.3563, 0, 0.0085]], "relaxed_in": "r²SCAN+rVV10", "starting_structure": "a calculated one from the Alexandria database"}, "values": {"plasma_frequency_eV": 0.49, "rms_fermi_velocity_1e5_m_per_s": 2.7, "resistivity_times_mean_free_path_1e-16_ohm_m2": 597, "lowest_plasma_frequency_eV": 0.33, "highest_plasma_frequency_eV": 0.61, "resistivity_times_mean_free_path_along_best_axis_1e-16_ohm_m2": 438, "resistivity_times_mean_free_path_along_worst_axis_1e-16_ohm_m2": null}, "ground_state": {"method": "r²SCAN+rVV10", "program": "dft", "energy_above_hull_meV_per_atom": 38, "magnetic_order": "none"}, "notes_on_the_results": {"notes": ["The plasma frequency is 0.61 eV at 8° from a, 0.50 along b and 0.33 at 8° from the normal to the ab plane, with a root mean square of 0.49. On their own k-mesh, these sums have 0.034 states per eV and atom at the Fermi level.", "The resistivity times λ is 438 × 10⁻¹⁶ Ω m² at 10° from a, 546 along b and 1100 at 10° from the normal to the ab plane, with a harmonic mean of 597. A product of over 999 isn't given as a value, since it is only rough, and the k-mesh's noise can make it far too low.", "In this method it has few carriers, whose number rests on a slight overlap of the bands, so these figures are only rough.", "The remaining notes are on the crystal's structure and ground state.", "The ground state's bands, in r²SCAN+rVV10, touch or overlap only slightly, and that functional can close a real gap."]}, "run_times": {"this_property": ["r²SCAN+rVV10 single point with band energies, 5 runs (7 atoms, 240 k-points): from 11 s (bands at 121 k-points) to 18 s (bands at 783 k-points) on 16 vCPUs (AMD EPYC), summing to 76 s.", "BoltzTraP2, band interpolation and Boltzmann transport, 3 runs (7 atoms, 2 bands): from 2 s (121 irreducible k-points) to 5 s (783 irreducible k-points) on 4 vCPUs (AMD EPYC), summing to 10 s.", "Together these used 21 vCPU-minutes."]}}